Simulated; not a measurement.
{"material": "ZrO2 with Si on 12.5% of the cation sites, with the dopants filling adjacent cation planes in turn, normal to the polar phase's c axis, stress-free", "wanted": "its permittivity, stiffness and piezoelectric constants", "series": ["ZrO2 with 4 Si on cation sites, in a cell of 32 formula units, stress-free: the dopants' arrangement changes", "ZrO2 with n Si on cation sites, in a cell of 32 formula units, with the dopants filling adjacent cation planes in turn, normal to the polar phase's c axis, stress-free: the number n changes", "ZrO2 with 4 X on cation sites, in a cell of 32 formula units, with the dopants filling adjacent cation planes in turn, normal to the polar phase's c axis, stress-free: the element X changes"], "method": "Plane-wave PAW DFT in our DFT code, at 0 K, in a neutral periodic cell of 32 formula units, Zr28Si4O64, with a smooth cutoff centred at 570 eV (510 in HSE06). Structures were searched with the learned potential PET-MAD, and relaxed on the forces of r²SCAN+rVV10. The search for the tetragonal phase leans against forms in which Hf and Zr lose their eighth bond, so such a form can lie lower. The cell's edges are relaxed and its angles held, but for the monoclinic one. Values in r²SCAN, PBEsol, LDA and HSE06 are each relaxed again in that functional, on its own lattice. Gaps are between the last filled and the first empty level on four k-points that include Γ, after a search for lower electronic states. Optical permittivities and Born charges are by perturbation theory, on k-points that our DFT code refines. The ions' harmonic response, the stiffness and the Berry phases are by finite differences on the k-point (¼, ¼, ¼), and in HSE06 on those four points.", "definitions": "Permittivities are relative and at fixed strain, stiffnesses are at fixed field, and piezoelectric constants are the proper ones. All are those of one domain, with no part from moving walls, hopping defects or a change of phase. Axes 1, 2 and 3 are x, y and z, which lie along or near each cell's a, b and c. In the polar phase a is the long axis, and c points along the polarisation as counted from the fluorite structure. The tetragonal phase has a cell like the fluorite's, and its fourfold axis is that of its largest shift, which is usually a. d33f is along c, with the plane across it clamped. A mean is a third of the trace. The effective polar frequency is that at which one vibration with all the Born charges' strength would give the ions' part of the permittivity. The shifts are means along axis 3, for a field or a strain along it, and linearity is tested only there. Coordinations are Hoppe's effective ones.", "known_errors": ["Mean errors of r²SCAN+rVV10 against measurements at room temperature, with marks that were set beforehand: monoclinic and polar fluorites' static permittivity, 17% on 4 values (mark 25%); bulk yttria-stabilised zirconia's static permittivity, 21% on 4 values (mark 20%) and 44% on 1 change with doping, which misses; doped tetragonal and cubic films' static permittivity, 41% on 6 values (mark 25%), which misses; yttria-stabilised zirconia's optical permittivity, 9% on 1 value (mark 10%).", "For HfO2 and its alloys alone, the sizes were off by these amounts: static permittivity −31 to +145% (8 values).", "For ZrO2 and its alloys alone, the sizes were off by these amounts: static permittivity −11 to +27% (6 values); optical permittivity +9% (1 value).", "Laboratories differ by up to about half on these permittivities. Stiffnesses, piezoelectric constants, strained films and uncompensated vacancies weren't checked against measurements.", "Against denser k-meshes, in one or two doped cells, the semilocal permittivities, stiffnesses and e33 moved by 0.2% at most, and the shears' e by under 2%, but the one k-point splits tetragonal HfO2's two equal principal values by up to 6%.", "In 16 polar cells VASP, along our DFT code's patterns of shifts, differed on average by 2.9% in the ions' part of ε33, 3.7% in e33 and 0.6% in C33.", "In 3 doped hafnias, the standard deviation between two or three quasi-random arrangements was 0 to 2% in the monoclinic phase's mean static permittivity, 1 to 5% in the polar one's, 18 to 39% in the tetragonal one's and 7 to 43% in e33.", "In 5 doped zirconias, the standard deviation between two or three quasi-random arrangements was 0 to 1% in the monoclinic phase's mean static permittivity, 1 to 10% in the polar one's, 2 to 7% in the tetragonal one's and 3 to 32% in e33."], "doubts": ["Some of these results are doubtful; see the notes after them."], "phases": {"polar orthorhombic (Pca2₁)": {"not_found": "It relaxed to a structure nearer to the tetragonal phase. It ended 0.29 Å rms from the pure tetragonal phase, with 0 atoms over 0.7 Å from its sites, and 8% of the way to the antipolar phase."}, "tetragonal (P4₂/nmc)": {"mean_static_permittivity": {"r²SCAN+rVV10": 30.9, "r²SCAN": 30.7, "PBEsol": 33.4, "LDA": 30.0, "HSE06": 28.9}, "static_permittivity's_principal_values": {"r²SCAN+rVV10": [19.0, 35.3, 38.4], "r²SCAN": [19.0, 35.8, 37.3], "PBEsol": [20.5, 36.8, 42.8], "LDA": [21.6, 33.7, 34.6], "HSE06": [19.1, 32.9, 34.7]}, "mean_optical_permittivity": {"r²SCAN+rVV10": 4.87, "r²SCAN": 4.84, "PBEsol": 5.31, "LDA": 5.33, "HSE06": 4.53}, "Hill_bulk_and_shear_moduli_GPa": {"r²SCAN+rVV10": [185, 62]}, "gap_eV": {"r²SCAN+rVV10": 4.46, "r²SCAN": 4.48, "PBEsol": 3.93, "LDA": 3.85, "HSE06": 5.69}, "lattice_constants_A": {"r²SCAN+rVV10": [5.228, 5.04, 5.011], "r²SCAN": [5.254, 5.048, 5.024], "PBEsol": [5.204, 5.032, 5.003], "LDA": [5.112, 5.014, 4.952], "HSE06": [5.235, 5.03, 5.012]}, "share_of_Hf_and_Zr_with_eight_bonds_of_those_that_vacancies_allow": {"r²SCAN+rVV10": 0.64, "r²SCAN": 0.5, "PBEsol": 0.64, "LDA": 1.0, "HSE06": 0.5}, "what_explains_them_in_r²SCAN+rVV10": {"volume_per_cation_site_A3": 33.01, "density_g_per_cm3": 5.801, "by_element": {"Si": {"coordination": 4.0, "bond_A": 1.665, "bader_charge_e": 3.31, "mean_born_charge_e": 3.96, "shift_against_O_pm_per_MV_per_cm": 0.71}, "Zr": {"coordination": 6.5, "bond_A": 2.141, "bader_charge_e": 2.7, "mean_born_charge_e": 5.36, "shift_against_O_pm_per_MV_per_cm": 1.33}, "O": {"coordination": 2.7, "bond_A": 2.015, "bader_charge_e": -1.39, "mean_born_charge_e": -2.59}}, "anions'_mean_tetragonal_shift_along_a_b_c_A": [0.34, 0.11, 0.0], "effective_polar_frequency_per_cm": 268, "ions'_part_of_the_permittivity_33": {"linear": 30.4, "between fields of ±1 MV/cm": 30.5}}}, "monoclinic (P2₁/c)": {"mean_static_permittivity": {"r²SCAN+rVV10": 19.7, "r²SCAN": 19.9, "PBEsol": 20.3, "LDA": 19.7, "HSE06": 19.2}, "static_permittivity's_principal_values": {"r²SCAN+rVV10": [16.5, 19.5, 23.1], "r²SCAN": [16.7, 19.7, 23.1], "PBEsol": [17.4, 20.0, 23.6], "LDA": [16.8, 19.1, 23.4], "HSE06": [16.4, 19.1, 22.2]}, "mean_optical_permittivity": {"r²SCAN+rVV10": 4.69, "r²SCAN": 4.66, "PBEsol": 5.1, "LDA": 5.09, "HSE06": 4.36}, "Hill_bulk_and_shear_moduli_GPa": {"r²SCAN+rVV10": [181, 80]}, "gap_eV": {"r²SCAN+rVV10": 4.16, "r²SCAN": 4.13, "PBEsol": 3.59, "LDA": 3.6, "HSE06": 5.32}, "lattice_constants_A": {"r²SCAN+rVV10": [5.377, 5.136, 5.02], "r²SCAN": [5.394, 5.152, 5.036], "PBEsol": [5.357, 5.129, 5.029], "LDA": [5.305, 5.087, 4.988], "HSE06": [5.375, 5.143, 5.025]}, "what_explains_them_in_r²SCAN+rVV10": {"angles_deg": [90.0, 90.0, 98.7], "volume_per_cation_site_A3": 34.25, "density_g_per_cm3": 5.591, "by_element": {"Si": {"coordination": 4.9, "bond_A": 1.744, "bader_charge_e": 3.31, "mean_born_charge_e": 4.29, "shift_against_O_pm_per_MV_per_cm": 0.51}, "Zr": {"coordination": 6.3, "bond_A": 2.122, "bader_charge_e": 2.68, "mean_born_charge_e": 5.22, "shift_against_O_pm_per_MV_per_cm": 0.63}, "O": {"coordination": 2.8, "bond_A": 2.037, "bader_charge_e": -1.38, "mean_born_charge_e": -2.55}}, "largest_shear_stress_that_the_held_shape_leaves_GPa": 3.5, "effective_polar_frequency_per_cm": 348, "ions'_part_of_the_permittivity_33": {"linear": 15.3, "between fields of ±1 MV/cm": 15.4}}}}, "changes": {"from": "ZrO2 with Si on 12.5% of the cation sites, stress-free", "the tetragonal phase's mean static permittivity": {"r²SCAN+rVV10": 2.9, "r²SCAN": 2.2, "PBEsol": 3.4, "LDA": 2.7, "HSE06": 1.5, "methods_agree_on_the_sign": "yes", "note": "In at least one method the other case's tetragonal cell is far from its pure phase."}, "the monoclinic phase's mean static permittivity": {"r²SCAN+rVV10": -2.0, "r²SCAN": -1.9, "PBEsol": -0.8, "LDA": 0.0, "HSE06": -2.0, "methods_agree_on_the_sign": "too close to tell", "note": "In at least one method the other case's monoclinic cell is far from its pure phase."}}, "r²SCAN+rVV10_structure_of_the_tetragonal_phase": {"cell_A": [[10.456, 0.0, 0.0], [0.0, 10.081, 0.0], [0.0, 0.0, 10.023]], "fractional_positions": {"Si": "0.0027 0.9994 0.0016; 0.4986 0.4994 0.9995; 0.7496 0.2511 0.9924; 0.7516 0.7511 0.0087", "Zr": "0.9905 0.0026 0.5051; 0.0094 0.2329 0.2565; 0.0052 0.2414 0.7708; 0.9933 0.4981 0.9992; 0.9847 0.4996 0.5011; 0.0054 0.7559 0.2343; 0.0054 0.7661 0.7473; 0.2734 0.0001 0.2558; 0.2732 0.9973 0.7463; 0.2514 0.2494 0.0165; 0.2510 0.2467 0.5138; 0.2281 0.4973 0.2548; 0.2279 0.5000 0.7453; 0.2499 0.7494 0.9846; 0.2502 0.7467 0.4873; 0.5080 0.9981 0.0019; 0.5164 0.9996 0.5000; 0.4958 0.2661 0.2538; 0.4959 0.2558 0.7667; 0.5107 0.5025 0.4960; 0.4960 0.7415 0.2304; 0.4918 0.7328 0.7447; 0.7557 0.9957 0.2417; 0.7516 0.0057 0.7618; 0.7491 0.2500 0.4887; 0.7497 0.5057 0.2394; 0.7455 0.4957 0.7594; 0.7521 0.7500 0.5125", "O": "0.1693 0.1384 0.1610; 0.1091 0.1199 0.4002; 0.1529 0.1290 0.6572; 0.0882 0.1143 0.9208; 0.0885 0.3739 0.1280; 0.1427 0.3674 0.3837; 0.0869 0.3723 0.6300; 0.1501 0.3660 0.8818; 0.1523 0.6318 0.1198; 0.0918 0.6215 0.3702; 0.1403 0.6252 0.6158; 0.0872 0.6241 0.8724; 0.0880 0.8840 0.0813; 0.1618 0.8591 0.3389; 0.1045 0.8703 0.5963; 0.1669 0.8596 0.8390; 0.4139 0.1241 0.1287; 0.3610 0.1254 0.3852; 0.4093 0.1215 0.6309; 0.3490 0.1319 0.8813; 0.3343 0.3597 0.1621; 0.3965 0.3705 0.4046; 0.3395 0.3591 0.6622; 0.4133 0.3840 0.9197; 0.4131 0.6143 0.0803; 0.3483 0.6291 0.3439; 0.3921 0.6199 0.6010; 0.3319 0.6383 0.8402; 0.3512 0.8660 0.1194; 0.4143 0.8724 0.3712; 0.3585 0.8673 0.6175; 0.4126 0.8740 0.8731; 0.6712 0.1504 0.0943; 0.6076 0.1261 0.3557; 0.6610 0.1197 0.6099; 0.5898 0.0921 0.8474; 0.5756 0.4230 0.1242; 0.6445 0.3768 0.3675; 0.5925 0.3790 0.6366; 0.6641 0.3379 0.8837; 0.6652 0.6624 0.1146; 0.6006 0.6280 0.3640; 0.6421 0.6271 0.6307; 0.5744 0.5779 0.8753; 0.5918 0.9085 0.1595; 0.6699 0.8900 0.3993; 0.6052 0.8774 0.6495; 0.6714 0.8546 0.9116; 0.9269 0.0779 0.1258; 0.8591 0.1271 0.3705; 0.9006 0.1280 0.6372; 0.8360 0.1623 0.8867; 0.8299 0.3546 0.0895; 0.8960 0.3774 0.3516; 0.8313 0.3901 0.6019; 0.9094 0.4084 0.8416; 0.9115 0.5921 0.1538; 0.8401 0.6196 0.3914; 0.8936 0.6261 0.6455; 0.8300 0.6503 0.9069; 0.8372 0.8379 0.1174; 0.9087 0.8790 0.3644; 0.8568 0.8768 0.6336; 0.9257 0.9229 0.8770"}}, "notes_on_the_results": {"doubts": ["In r²SCAN+rVV10, r²SCAN, PBEsol and HSE06 the tetragonal cell has distorted with the cell's own period, and only 50 to 64% of the Hf and Zr that could have eight bonds keep them. That can halve its permittivity. The other methods are in a less distorted form.", "In every method the monoclinic cell lies 27 to 32% of the way from the pure phase to the tetragonal phase, so its permittivity can be far from an undistorted one's."]}, "run_times": ["one phase's search with PET-MAD, and its r²SCAN+rVV10 relaxations in our DFT code, 6 runs (96 atoms): 268 to 989 s each on 8 vCPUs (AMD EPYC, Intel Xeon).", "r²SCAN+rVV10 relaxations and responses to fields and strains, for 2 phases, in our DFT code (96 atoms): 4,320 s on 16 vCPUs (Intel Xeon).", "the phases relaxed again in r²SCAN, in our DFT code, with steps from PET-MAD (96 atoms): 110 s on 8 vCPUs (AMD EPYC).", "r²SCAN relaxations and responses to fields and strains, for 2 phases, in our DFT code (96 atoms): 1,217 s on 16 vCPUs (AMD EPYC).", "the phases relaxed again in PBEsol, in our DFT code, with steps from PET-MAD (96 atoms): 2,389 s on 8 vCPUs (Intel Xeon).", "PBEsol relaxations and responses to fields and strains, for 2 phases, in our DFT code (96 atoms): 954 s on 16 vCPUs (Intel Xeon Platinum 8488C).", "the phases relaxed again in LDA, in our DFT code, with steps from PET-MAD (96 atoms): 221 s on 8 vCPUs (Intel Xeon).", "LDA relaxations and responses to fields and strains, for 2 phases, in our DFT code (96 atoms): 290 s on 16 vCPUs (AMD EPYC).", "HSE06 relaxations and responses to fields and strains, for 2 phases, in our DFT code (96 atoms): 162 s on one H100."]}